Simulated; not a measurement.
{"formula": "Ba3La3YSe8", "space_group": "R-3m", "property": "relaxed structure and formation energy", "method": {"name": "r²SCAN+rVV10", "program": "dft"}, "notes": ["A learned potential took the relaxation's first steps, and DFT finished it. No distortion of lower symmetry was looked for, except any that an order of spins or orbitals brings, so the crystal may be unstable against one.", "The hull is built from a list of measured and predicted phases of these elements, in the same method. Most of those were relaxed by a learned potential and then loosely by DFT, which in a few left the potential's cell as it was.", "In our tests the cohesive energies of 22 transition metals missed by 0.4 eV per atom on average, and a compound carries its elements' errors in proportion.", "The states at the Fermi level are averaged over about 0.1 eV.", "A label such as Se1 counts that element's sites, in the structure's order.", "The formation energy is relative to bcc Ba, double hcp La, hcp Y (ferromagnetic in r²SCAN+rVV10, unlike the real metal; the moments lower that metal by about 40 meV per Y atom) and trigonal Se.", "Our list of phases has no other structure of this formula, so none was compared."], "values": {"formation_energy_eV_per_atom": -2.295, "energy_above_hull_meV_per_atom": 48, "cohesive_energy_eV_per_atom": 5.32, "band_gap_eV": 0.0, "states_at_fermi_level_per_eV_per_atom": 0.33, "unenhanced_sommerfeld_coefficient_mJ_per_K2_per_mol_of_atoms": 0.77, "density_g_per_cm3": 5.23, "volume_Å3_per_atom": 32.77, "magnetic_order": "none", "dimensions_of_bonding": 3, "is_polar": false, "nearest_neighbours_Å": {"Y–Se": 2.91, "La–Se": 3.03, "Ba–Se": 3.23}, "neighbours": {"Ba": "6 Se (2 at 3.23 and 4 at 3.25 Å) [BaSe₆ octahedron, angles 80 to 100°]", "La": "6 Se (4 at 3.03 and 2 at 3.04 Å) [LaSe₆ octahedron, angles 84 to 96°]", "Y": "6 Se at 2.91 Å [YSe₆ octahedron]", "Se1": "3 La at 3.04 Å and 3 Ba at 3.23 Å", "Se2": "1 Y at 2.91 Å, 2 La at 3.03 Å and 2 Ba at 3.25 Å"}, "lowest_mixture_of_other_formulas": [{"formula": "BaSe", "space_group": "Fm-3m", "share_of_atoms": 0.267, "formation_energy_eV_per_atom": -2.395, "structure_is_from": "the Materials Project"}, {"formula": "LaSe", "space_group": "Fm-3m", "share_of_atoms": 0.267, "formation_energy_eV_per_atom": -2.274, "structure_is_from": "the Materials Project"}, {"formula": "BaLa2Se4", "space_group": "I-42d", "share_of_atoms": 0.233, "formation_energy_eV_per_atom": -2.383, "structure_is_from": "the Materials Project"}, {"formula": "BaY2Se4", "space_group": "Pnma", "share_of_atoms": 0.233, "formation_energy_eV_per_atom": -2.323, "structure_is_from": "the Materials Project"}], "energy_above_that_mixture_meV_per_atom": 48}, "structure": {"cell": {"a": 8.695, "c": 22.524}, "sites": [["Ba", "9d", 0.5, 0, 0.5], ["La", "9e", 0.5, 0, 0], ["Y", "3a", 0, 0, 0], ["Se", "6c", 0, 0, 0.257], ["Se", "18h", 0.1604, 0.8396, 0.0724]], "relaxed_in": "r²SCAN+rVV10", "before_relaxation": {"source": "a calculated one from the Alexandria database", "space_group": "R-3m", "cell": {"a": 8.758, "c": 22.716}, "sites": [["Ba", "9d", 0.5, 0, 0.5], ["La", "9e", 0.5, 0, 0], ["Y", "3a", 0, 0, 0], ["Se", "6c", 0, 0, 0.2577], ["Se", "18h", 0.1607, 0.8393, 0.0717]]}}, "notes_on_the_results": {"notes": ["Through its 6 Se, Ba shares edges with 4 Ba, 4 La and 2 Y, and corners with 6 La. Through its 6 Se, La shares edges with 4 Ba, 4 La and 2 Y, and corners with 6 Ba. Through its 6 Se, Y shares edges with 6 Ba and 6 La.", "No lower state came from starting with parallel or opposed spins.", "Its Fermi level lies about 0.8 eV above a gap of about 1.9 eV, with 2 electrons between them for every 15 atoms."], "on_the_method": {"known_error": "On compounds with a large volume per atom in our tests, it missed measured formation enthalpies by 0.06 eV per atom and volumes by 1.7% on average. Its competing phases and elements may have used any of our builds. Put on one zero, their energies agreed within 0.13 meV per atom in nine of ten, but about one magnetic run in fifty ended in another state."}}, "run_times": {"relaxation_and_ground_state": ["The learned potential PET-MAD, first guess at the structure, which DFT may not use (15 atoms): 11 s on 4 vCPUs (AMD EPYC).", "r²SCAN+rVV10 single point, 2 runs (15 atoms): 18 s (4×4×4 k-mesh, light settings) and 19 s (25 k-points, spin-polarised) on 4 vCPUs (AMD EPYC).", "r²SCAN+rVV10 single point, 7 runs: from 8 s (15 atoms, 4×4×4 k-mesh, spin-polarised, light settings) to 47 s (30 atoms, 32 k-points, spin-polarised, light settings) on 16 vCPUs (AMD EPYC), summing to 1.9 min.", "r²SCAN+rVV10 relaxation (15 atoms, 108 k-points, 4 steps): 16 s on 16 vCPUs (AMD EPYC).", "r²SCAN+rVV10 single point with band energies (15 atoms, 98 k-points, bands at 60 k-points): 14 s on 16 vCPUs (AMD EPYC).", "Together these used 41 vCPU-minutes."]}}